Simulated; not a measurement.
{"formula": "Pd8GaSi2", "space_group": "C2/m", "property": "orbital make-up of the electronic states", "method": {"name": "r²SCAN, with Löwdin's projections of the states", "program": "our DFT code", "known_error": "In our tests on 61 crystals, our DFT code and VASP agreed within 0.05 eV on a centre and 1 point on a share nine times in ten, but another choice of orbitals often changes a share by 10 to 60% of itself, and typically moves a centre by 0.1 eV, or by 0.3 for an early metal's d and 0.7 for a metal's p."}, "notes": ["Our DFT code projects the states on free atoms' orbitals, made orthogonal by Löwdin's method, and our own script averages over energy, so counts and shares are approximate.", "A shell's centre is the mean energy of the middle 80% of its filled states, over all its element's atoms, and its marks are the means around their 10% and 90% points. Its count includes its share of the bonds, so a formally empty shell has one too.", "Energies are from the Fermi level, and states are counted down to −12 eV, or −17 for Ga 4s, Ga 4p and Si 3p. A shell may have gaps between its marks, so its centre is a mean and needn't be a level. Weight in a distant band can pull a mark far out, and the centre too.", "Densities of states are of both spins, and are converged to about 5%, except beside narrow peaks and in dips. Those at the Fermi level are averaged over about 0.1 eV, so beside a steep edge they take in its tail.", "The rest of the states lies in shells that aren't named, such as most elements' outer s, or in no orbital, as between the atoms. Most metals' empty p shells aren't projected on, so their neighbours' counts and shares take in part of that weight."], "structure": {"cell": {"a": 14.546, "b": 3.955, "c": 5.91, "beta": 108.98}, "sites": [["Pd", "4i", 0.0942, 0, 0.4708], ["Pd", "4i", 0.1745, 0, 0.9654], ["Pd", "4i", 0.2999, 0, 0.6867], ["Pd", "4i", 0.4688, 0, 0.227], ["Ga", "2a", 0, 0, 0], ["Si", "4i", 0.3187, 0, 0.3059]], "relaxed_in": "r²SCAN", "starting_structure": "a calculated one from the Alexandria database"}, "values": {"filled_shells": {"Pd 4d": {"electrons_per_atom": 9.3, "centre_eV": -3.14, "lower_mark_eV": -5.3, "upper_mark_eV": -1.3}, "Ga 4s": {"electrons_per_atom": 1.2, "centre_eV": -6.98, "lower_mark_eV": -8.1, "upper_mark_eV": -1.8}, "Ga 4p": {"electrons_per_atom": 2.1, "centre_eV": -3.39, "lower_mark_eV": -5.7, "upper_mark_eV": -0.6}, "Si 3p": {"electrons_per_atom": 2.6, "centre_eV": -4.7, "lower_mark_eV": -6.3, "upper_mark_eV": -1.0}}, "states_at_the_fermi_level_per_eV_per_atom": 0.37, "mean_states_per_eV_per_atom_in_ranges_from_the_fermi_level": {"−1.5 to 0 eV": 0.79, "−0.3 to 0 eV": 0.41, "0 to 0.3 eV": 0.33, "0 to 1.5 eV": 0.27}, "shares_at_the_fermi_level_percent": {"Pd 4d": 50, "Si 3p": 19, "Ga 4p": 11, "Ga 4s": 2, "the rest": 19}, "states_at_the_fermi_level_per_eV_per_atom_of_its_element": {"Pd 4d": 0.26, "Ga 4s": 0.081, "Ga 4p": 0.43, "Si 3p": 0.38}}, "ground_state": {"method": "r²SCAN", "program": "our DFT code", "energy_above_hull_meV_per_atom": 34, "magnetic_order": "none"}, "notes_on_the_results": {"notes": ["Within 1.5 eV of the Fermi level the density of states, per eV and atom and averaged over about 0.1 eV, is highest (1.69) at −1.30 eV. Within 1.5 eV of the Fermi level it is lowest (0.19) at +1.25 eV."]}, "run_times": {"this_property": ["Our DFT code, r²SCAN single point with density of states (11 atoms, 567 k-points, 3,468-point k-mesh for the density of states): 86 s on 16 vCPUs (AMD EPYC)."]}}